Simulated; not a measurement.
{"material": "amorphous Hf₇₆Zr₁₄Ti₁₀ oxide", "family": "amorphous high-κ oxides", "design": {"base": "Hf", "second": "Ti", "second_percent": 10, "third": "Zr", "third_percent": 14, "fourth": null, "fourth_percent": 0, "nitrogen": 0}, "nominal_atomic_percent": {"Hf": 25.33, "O": 66.67, "Ti": 3.33, "Zr": 4.67}, "method": "One cell of this glass, which learned potentials quenched from the melt and DFT then relaxed. One cell's values scatter about the glass's. Springs kept the hot anions from pairing. So fast a quench leaves more disorder than a real glass has, and the composition may really crystallise or unmix. VASP then calculated the cells in r²SCAN+rVV10 at one k-point, without spin. A cell counts as relaxed if no force is over 0.15 eV/Å. A learned potential proposes how the ions follow a strain or a field, and directions in which it slides are pinned. That can leave one cell's modulus a fifth too high. The moduli are Voigt's averages, an upper bound. Neighbours are counted within 1.32 times the cation's usual distance to its three nearest anions, and their means are over the cations. The mean bond length averages each kind of bond's median. The formation energy is from the elements' crystals and molecules, whose runs had their own cutoff and k-meshes, with no correction. The electrons' responses are plain r²SCAN's. The spectrum is of independent electrons on a finer mesh, with the empty bands raised by HSE06's shift. Tauc's line is fitted where α is 30,000 to 200,000 per cm, and no gap is given where it ends well below the cells' lowest transitions. The index is at 633 nm, from ε∞ in a finite field, with that spectrum's dispersion.", "check_against_measurements": {"summary": "Against measurements on dense films and bulk glasses of oxides and oxynitrides, this method's mean error, and its root-mean-square error in a change, were: density 1% low and 5% (45 cases); Young's modulus 18% low and 21% (29 cases); index 1% high and 3% (34 cases); dielectric constant κ 3% low and 37% (76 cases); Tauc gap 13% low and 23% (31 cases, and 1 with no value). Over amorphous materials of all sorts, they were 1% high and 2% for 50 bond lengths, and 1% high and 13% for 53 coordination numbers. No formation energy or thermal conductivity was compared.", "properties": {"density": {"bar": "met", "least_change_taken_as_resolved": "12%"}, "Young's modulus": {"bar": "missed, with an error in a change of 21% (23% among films), against a bar of 11% and 64% for predicting no change", "least_change_taken_as_resolved": "26%"}, "refractive index": {"bar": "missed, with an error in a change of 4.1% among films, against a bar of 3.5% and 19% for predicting no change", "least_change_taken_as_resolved": "7%"}, "dielectric constant κ": {"bar": "missed, with an error in a change of 37% (45% among films), against a bar of 15% and 90% for predicting no change", "least_change_taken_as_resolved": "57%"}, "Tauc gap": {"bar": "missed, with an error in a change of 23%, against a bar of 9% and 39% for predicting no change", "least_change_taken_as_resolved": "26%"}, "mean bond length": {"bar": "missed, with an error in a change of 2.7% among films, against a bar of 2% and 22% for predicting no change", "least_change_taken_as_resolved": "4%"}, "mean coordination number": {"bar": "missed, with an error in a change of 13% (15% among films), against a bar of 10% and 69% for predicting no change", "least_change_taken_as_resolved": "17%"}}}, "atoms_in_the_cell": {"Hf": 25, "O": 66, "Ti": 3, "Zr": 5}, "density_g_per_cm3": 8.393, "youngs_modulus_gpa": 134.779, "mean_coordination": 6.394, "mean_bond_length_angstrom": 2.099, "formation_energy_ev_per_atom": -3.673, "static_dielectric_constant": 20.657, "refractive_index": 2.133, "tauc_gap_ev": 4.718, "bulk_modulus_gpa": 140.75, "shear_modulus_gpa": 50.276, "electronic_dielectric_constant": 4.404, "hse06_gap_between_levels_at_gamma_ev": 4.623, "failures": [], "structure_from_the_learned_potential": {"cubic_cell_side_angstrom": 10.674, "positions_angstrom": {"Hf": [[2.75, 1.856, 8.726], [10.384, 6.929, 8.514], [1.946, 9.899, 0.689], [4.996, 9.043, 3.365], [7.111, 9.034, 5.899], [1.852, 4.904, 3.051], [5.475, 3.65, 7.722], [1.872, 6.248, 0.097], [6.838, 9.828, 9.064], [1.969, 8.081, 3.591], [4.255, 4.226, 0.112], [5.08, 6.096, 4.998], [4.454, 3.117, 3.693], [7.017, 5.904, 9.801], [6.932, 6.555, 2.294], [4.664, 1.003, 0.687], [2.005, 5.092, 6.839], [7.773, 2.664, 10.124], [4.615, 7.453, 7.843], [9.801, 6.538, 4.675], [7.508, 3.906, 4.385], [7.358, 0.939, 2.747], [9.467, 4.084, 1.812], [9.04, 4.406, 7.223], [2.178, 0.815, 3.613]], "O": [[5.974, 4.973, 3.39], [5.47, 1.662, 7.062], [6.425, 7.57, 4.018], [3.498, 4.774, 4.324], [2.575, 8.197, 10.5], [0.126, 9.939, 10.54], [7.97, 10.498, 4.444], [10.575, 5.891, 6.653], [8.803, 10.213, 2.036], [10.666, 7.112, 10.492], [8.526, 6.097, 8.434], [6.113, 4.001, 9.916], [5.722, 5.609, 8.174], [3.671, 6.117, 6.54], [9.689, 7.836, 2.918], [0.581, 8.631, 5.035], [2.927, 8.452, 7.494], [3.457, 8.865, 2.001], [1.002, 9.759, 2.612], [3.822, 1.52, 4.756], [5.632, 5.987, 0.826], [8.133, 9.795, 7.398], [1.497, 5.943, 8.63], [8.107, 0.86, 9.252], [5.479, 0.197, 2.483], [8.289, 5.422, 5.604], [6.317, 2.298, 3.969], [4.529, 2.299, 9.677], [3.797, 6.2, 9.859], [0.159, 8.723, 7.962], [0.578, 4.544, 1.021], [2.909, 0.546, 7.163], [10.274, 4.053, 8.798], [3.842, 7.446, 4.086], [3.113, 5.177, 1.466], [5.526, 10.016, 5.054], [6.776, 1.637, 0.827], [8.514, 5.441, 3.116], [7.587, 3.364, 8.096], [2.795, 9.843, 4.703], [6.024, 7.799, 9.439], [1.294, 6.24, 4.551], [8.056, 7.075, 0.704], [9.0, 2.956, 5.678], [5.953, 7.379, 6.366], [0.165, 0.329, 6.995], [9.646, 2.513, 0.418], [5.351, 9.982, 10.477], [8.161, 4.562, 0.384], [3.35, 3.63, 7.592], [0.761, 1.625, 9.216], [5.821, 4.184, 5.773], [4.553, 2.936, 1.679], [1.018, 3.414, 6.116], [5.49, 9.579, 7.542], [1.486, 6.856, 2.079], [2.326, 3.58, 10.068], [2.991, 0.348, 10.064], [8.557, 2.68, 2.97], [10.613, 4.208, 3.673], [6.006, 8.331, 1.77], [8.839, 8.15, 5.305], [2.195, 2.858, 3.313], [0.226, 0.997, 4.247], [8.564, 8.973, 9.734], [2.898, 0.757, 1.782]], "Ti": [[4.549, 0.442, 6.245], [10.635, 2.744, 4.87], [0.452, 3.201, 10.104]], "Zr": [[9.879, 10.504, 8.636], [1.59, 9.586, 6.612], [9.73, 9.668, 3.907], [4.626, 7.914, 0.35], [9.449, 8.564, 0.843]]}}, "structure_relaxed_by_dft": {"cubic_cell_side_angstrom": 10.657, "positions_angstrom": {"Hf": [[2.751, 1.862, 8.708], [10.379, 6.917, 8.492], [1.95, 9.886, 0.687], [4.977, 9.042, 3.364], [7.096, 9.008, 5.874], [1.863, 4.897, 3.04], [5.461, 3.653, 7.706], [1.877, 6.228, 0.077], [6.822, 9.804, 9.048], [1.969, 8.062, 3.576], [4.276, 4.225, 0.13], [5.075, 6.097, 4.991], [4.45, 3.096, 3.72], [7.024, 5.905, 9.789], [6.926, 6.552, 2.3], [4.661, 1.015, 0.693], [1.998, 5.089, 6.793], [7.774, 2.674, 10.103], [4.59, 7.429, 7.845], [9.791, 6.531, 4.665], [7.499, 3.902, 4.369], [7.355, 0.94, 2.732], [9.466, 4.073, 1.813], [9.028, 4.398, 7.206], [2.174, 0.821, 3.611]], "O": [[5.972, 4.98, 3.387], [5.449, 1.647, 7.084], [6.418, 7.577, 4.027], [3.497, 4.764, 4.322], [2.571, 8.179, 10.486], [0.129, 9.928, 10.525], [7.939, 10.473, 4.431], [10.556, 5.882, 6.636], [8.793, 10.198, 2.034], [10.653, 7.089, 10.47], [8.521, 6.092, 8.415], [6.122, 3.998, 9.907], [5.717, 5.598, 8.167], [3.677, 6.097, 6.535], [9.655, 7.813, 2.91], [0.563, 8.587, 5.016], [2.898, 8.423, 7.449], [3.44, 8.85, 2.001], [0.994, 9.739, 2.598], [3.806, 1.498, 4.762], [5.634, 5.973, 0.824], [8.102, 9.765, 7.391], [1.504, 5.926, 8.597], [8.08, 0.863, 9.236], [5.476, 0.195, 2.479], [8.27, 5.419, 5.592], [6.318, 2.292, 3.948], [4.524, 2.317, 9.666], [3.803, 6.195, 9.828], [0.161, 8.718, 7.956], [0.597, 4.531, 1.027], [2.885, 0.541, 7.157], [10.253, 4.055, 8.794], [3.839, 7.428, 4.077], [3.124, 5.205, 1.459], [5.504, 10.001, 5.053], [6.77, 1.655, 0.828], [8.507, 5.427, 3.105], [7.572, 3.362, 8.075], [2.783, 9.812, 4.675], [6.022, 7.791, 9.424], [1.313, 6.218, 4.558], [8.04, 7.069, 0.697], [8.958, 2.955, 5.668], [5.944, 7.363, 6.375], [0.135, 0.332, 6.968], [9.638, 2.51, 0.423], [5.345, 9.972, 10.472], [8.165, 4.57, 0.384], [3.332, 3.627, 7.568], [0.764, 1.629, 9.194], [5.798, 4.157, 5.748], [4.557, 2.942, 1.691], [0.978, 3.406, 6.1], [5.443, 9.564, 7.539], [1.466, 6.831, 2.079], [2.333, 3.585, 10.056], [2.989, 0.362, 10.052], [8.574, 2.662, 2.985], [10.604, 4.211, 3.671], [5.989, 8.315, 1.774], [8.82, 8.137, 5.297], [2.208, 2.851, 3.293], [0.215, 0.985, 4.235], [8.552, 8.966, 9.72], [2.906, 0.749, 1.787]], "Ti": [[4.545, 0.406, 6.281], [10.581, 2.734, 4.849], [0.465, 3.199, 10.092]], "Zr": [[9.851, 10.495, 8.631], [1.564, 9.576, 6.586], [9.714, 9.657, 3.901], [4.622, 7.906, 0.353], [9.447, 8.54, 0.841]]}}, "run_times": ["melt and quench on the learned potential PET-MAD-S 1.6 (with VASP's single points, to correct its pressure), 6 runs (99 to 102 atoms): 6,685 to 9,711 s each on 4 vCPUs (AMD EPYC).", "r²SCAN+rVV10 relaxation in VASP, 6 runs (99 to 102 atoms): 417 to 1,578 s each on 16 vCPUs (AMD EPYC, Intel Xeon).", "r²SCAN response to a field in VASP, 4 runs (99 to 102 atoms): 1,077 to 2,915 s each on 16 vCPUs (AMD EPYC, Intel Xeon).", "r²SCAN+rVV10 force constants in VASP, 4 runs (99 to 102 atoms): 681 to 1,121 s each on 16 vCPUs (AMD EPYC).", "r²SCAN+rVV10 elastic constants in VASP, 6 runs (99 to 102 atoms): 1,044 to 5,037 s each on 16 vCPUs (AMD EPYC, Intel Xeon).", "HSE06 levels in VASP, 4 runs (99 to 102 atoms): 288 to 396 s each on 16 vCPUs (AMD EPYC).", "r²SCAN optical spectrum in VASP, 4 runs (99 to 102 atoms): 724 to 1,139 s each on 16 vCPUs (AMD EPYC)."]}